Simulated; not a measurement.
{"formula": "Ca3Zn4Sn2", "space_group": "C2/m", "property": "Mössbauer parameters", "of": {"nucleus": "119Sn"}, "method": {"name": "r²SCAN", "program": "dft", "known_error": "In our tests its isomer shifts missed 27 measured ones by 0.12 mm/s on average, and its splittings were typically a quarter off, and too large for tin(II)."}, "notes": ["The parameters are for atoms at rest. Velocities are for the γ ray of 23.87 keV. The splitting has the sign of eQVzz, for the excited level's tabulated quadrupole moment Q of −132 mb (Stone, IAEA, INDC(NDS)-0833, 2021).", "The isomer shift is against CaSnO₃ or SnO₂, from the density at the nucleus by a straight line that is fitted to the measured shifts of 27 sites. How well it ranks similar crystals hasn't been tested.", "Spin–orbit coupling is left out, which can move the gradients at and beside Sn. In our tests it moved some heavy elements' by next to nothing, and Bi's in Bi₂Se₃ by over half."], "structure": {"cell": {"a": 10.983, "b": 4.55, "c": 8.903, "beta": 110.42}, "sites": [["Ca", "2a", 0, 0, 0], ["Ca", "4i", 0.3336, 0, 0.33], ["Zn", "4i", 0.0605, 0, 0.4052], ["Zn", "4i", 0.2816, 0, 0.9611], ["Sn", "4i", 0.39, 0, 0.7261]], "relaxed_in": "r²SCAN", "starting_structure": "a calculated one from the Alexandria database"}, "values": {"sites": {"Sn": {"isomer_shift_mm_per_s": 1.82, "quadrupole_splitting_mm_per_s": -0.34, "Vzz_1e21_V_per_m2": 4.03, "asymmetry": 0.25, "Vzz_axis": "at 88° to its shortest bond (to Zn)"}}}, "ground_state": {"method": "r²SCAN", "program": "dft", "energy_above_hull_meV_per_atom": 27, "magnetic_order": "none"}, "notes_on_the_results": {"notes": ["By Löwdin's projections, Sn's valence shell holds 1.52 s and 3.84 p electrons, of which the p orbital along the axis of Vzz holds 1.28 electrons, and the two across it 1.28 each on average. These counts move charge from anions to cations, so they compare only between sites with like neighbours, and to about 0.03 electron. In our tests an imbalance of under 0.2 electron followed the gradient poorly. In a few test crystals an s electron was worth about +3.6 mm/s of shift, and a p electron −0.4."]}, "run_times": {"this_property": ["r²SCAN single point with electric field gradients, 2 runs (9 atoms): 14 s (960 k-points) and 31 s (1,920 k-points) on 16 vCPUs (AMD EPYC).", "r²SCAN single point (9 atoms, 480 k-points): 11 s on 16 vCPUs (AMD EPYC).", "Together these used 15 vCPU-minutes."]}}